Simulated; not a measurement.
{"formula": "Mn2IBrCl2", "space_group": "R3m", "property": "relaxed structure and formation energy", "method": {"name": "r²SCAN+U+rVV10 (U = 1.7 eV on Mn)", "program": "dft", "known_error": "On oxides and halides with a U in our tests, it missed measured formation enthalpies by 0.03 eV per atom and volumes by 2% on average. Its competing phases and elements may have used any of our builds. Put on one zero, their energies agreed within 0.13 meV per atom in nine of ten, but about one magnetic run in fifty ended in another state."}, "notes": ["A learned potential took the relaxation's first steps, and DFT finished it. No distortion of lower symmetry was looked for, except any that an order of spins or orbitals brings, so the crystal may be unstable against one.", "The values with spin–orbit coupling rest on a further run, with no atom moved and the spins started along c. All the others leave it out.", "The hull is built from a list of measured and predicted phases of these elements, in the same method. Most of those were relaxed by a learned potential and then loosely by DFT, which in a few left the potential's cell as it was.", "The energies of the metals with a U, and of O₂, F₂ and Cl₂, each have a shift that is fitted to measured formation enthalpies.", "A label such as Mn1 counts that element's sites, in the structure's order.", "Our list of phases has no other structure of this formula, so none was compared.", "In our tests on five chlorides and bromides, the gap in r²SCAN with a U was up to 1.5 eV too narrow.", "With spin–orbit coupling a gap in r²SCAN+U+rVV10 is usually too narrow, so it needn't be nearer the real one than the gap without.", "r²SCAN+U+rVV10 can choose the wrong magnetic order, or give one to a crystal that really has none."], "structure": {"cell": {"a": 3.87, "c": 36.852}, "sites": [["Mn", "3a", 0, 0, 0], ["Mn", "3a", 0, 0, 0.4935], ["I", "3a", 0, 0, 0.2087], ["Br", "3a", 0, 0, 0.3745], ["Cl", "3a", 0, 0, 0.6312], ["Cl", "3a", 0, 0, 0.7915]], "relaxed_in": "r²SCAN+U+rVV10 (U = 1.7 eV on Mn)", "before_relaxation": {"source": "a calculated one, made by putting other elements into a structure from the Materials Project or the Crystallography Open Database and relaxing it with the learned potential PET-OMat", "space_group": "R3m", "cell": {"a": 3.883, "c": 41.332}, "sites": [["Mn", "3a", 0, 0, 0], ["Mn", "3a", 0, 0, 0.4967], ["I", "3a", 0, 0, 0.2064], ["Br", "3a", 0, 0, 0.37], ["Cl", "3a", 0, 0, 0.635], ["Cl", "3a", 0, 0, 0.7988]]}}, "values": {"formation_energy_eV_per_atom": -1.309, "energy_above_hull_meV_per_atom": 35, "band_gap_eV": 2.44, "gap_is_direct": false, "least_direct_gap_eV": 2.8, "density_g_per_cm3": 4.04, "volume_Å3_per_atom": 26.55, "magnetic_order": "ferrimagnetic", "kind_of_order_is_decided_in_this_method": true, "net_moment_μB_per_formula_unit": 0.0, "formation_energy_with_spin_orbit_eV_per_atom": -1.303, "band_gap_with_spin_orbit_eV": 2.09, "dimensions_of_bonding": 2, "is_polar": true, "nearest_neighbours_Å": {"Mn–Cl": 2.59, "Mn–Br": 2.7, "Mn–I": 2.86}, "neighbours": {"Mn1": "3 Cl at 2.59 Å and 3 Br at 2.70 Å [MnCl₃Br₃ octahedron, angles 86 to 97°]", "Mn2": "3 Cl at 2.59 Å and 3 I at 2.86 Å [MnCl₃I₃ octahedron, angles 85 to 97°]", "I": "3 Mn at 2.86 Å", "Br": "3 Mn at 2.70 Å", "Cl1": "3 Mn at 2.59 Å", "Cl2": "3 Mn at 2.59 Å"}, "shortest_distances_of_other_pairs_Å": {"Mn–Mn": 3.87}, "lowest_mixture_of_other_formulas": [{"formula": "MnCl2", "space_group": "R-3m", "share_of_atoms": 0.5, "formation_energy_eV_per_atom": -1.635, "structure_is_from": "the Materials Project"}, {"formula": "MnBr2", "space_group": "P-3m1", "share_of_atoms": 0.25, "formation_energy_eV_per_atom": -1.259, "structure_is_from": "the Materials Project"}, {"formula": "MnI2", "space_group": "P-3m1", "share_of_atoms": 0.25, "formation_energy_eV_per_atom": -0.848, "structure_is_from": "the Materials Project"}], "energy_above_that_mixture_meV_per_atom": 35}, "notes_on_the_results": {"notes": ["Through its 3 Br and 3 Cl, Mn1 shares edges with 6 Mn. Through its 3 I and 3 Cl, Mn2 shares edges with 6 Mn.", "The strongest bonds, judged by their lengths, form layers, and the shortest contact between those is Br–Cl at 3.81 Å.", "The formation energy is relative to Mn's fitted energy, solid I₂, solid Br₂ and Cl₂'s fitted energy.", "Its opposed Mn moments are equal, as in an antiferromagnet, and it counts as ferrimagnetic only because no symmetry relates their sites.", "Occupations of the d shells' natural orbitals, out of 1 for each spin, with U = 1.7 eV on Mn: Mn1, majority 1.00 × 5 and minority 0.09 × 2, 0.02 × 3; Mn2, majority 1.00 × 5 and minority 0.11 × 2, 0.02 × 3.", "The band gap is indirect, from the zone-boundary point k = (0, 0, 1.5) to the zone-boundary point k = (0, 0.5, 1). Both edges of the gap belong to the spin of the negative moments. The least direct gap within one spin lies at the zone-boundary point k = (0, 0, 1.5). Here k is in the reciprocal axes of the conventional cell."]}, "run_times": {"relaxation_and_ground_state": ["r²SCAN+U+rVV10 single point, 16 runs (spin-polarised): from 7 s (6 atoms, 64 k-points, light settings) to 18 s (12 atoms, 32 k-points, light settings) on 4 vCPUs (Intel Xeon), summing to 3.4 min.", "r²SCAN+U+rVV10 single point, 6 runs (spin-polarised, light settings): from 5 s (12 atoms, 64 k-points) to 75 s (24 atoms, 64 k-points) on 16 vCPUs, summing to 2.6 min.", "r²SCAN+U+rVV10 relaxation, 2 runs (6 atoms, spin-polarised): 16 s (100 k-points, 2 steps) and 27 s (64 k-points, 7 steps) on 4 vCPUs (Intel Xeon).", "r²SCAN+U+rVV10 relaxation, 4 runs (spin-polarised): from 9 s (6 atoms, 256 k-points, 2 steps) to 15 s (12 atoms, 169 k-points, 2 steps) on 16 vCPUs (Intel Xeon), summing to 52 s.", "r²SCAN+U+rVV10 single point with band energies (6 atoms, 338 k-points, bands at 60 k-points, spin-polarised): 7 s on 16 vCPUs (AMD EPYC).", "r²SCAN+U+rVV10 single point with band energies, 2 runs (6 atoms, spin-polarised): 11 s (49 k-points, bands at 10 k-points) and 22 s (338 k-points, bands at 17 k-points) on 4 vCPUs (Intel Xeon).", "r²SCAN+U+rVV10+SOC single point with band energies (6 atoms, 49 k-points, bands at 10 k-points): 20 s on 4 vCPUs (Intel Xeon).", "r²SCAN+U+rVV10+SOC single point with band energies (6 atoms, 49 k-points, with a search for the band edges over many further k-points): 8 s on 16 vCPUs (AMD EPYC).", "Together these used 80 vCPU-minutes."]}}